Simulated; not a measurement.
{"formula": "Cr2MnAuN", "space_group": "Pmm2", "property": "magnetocrystalline anisotropy and orbital moments", "method": {"name": "r²SCAN with spin–orbit coupling, in the projected form, by second variation, summed by tetrahedra", "program": "dft", "known_error": "On 20 ferromagnetic metals in our tests, given their measured structures and orders, it had the measured easy direction for 16 and the anisotropy constant within a factor of two for 10, but another order can reverse its sign. r²SCAN has no unique form for spins that can tilt. On 60 random magnets with small cells, in the DFT code but with smearing, older PAW data and coarser k-meshes, the spin–orbit part in its multicollinear form, which we trust less, differed from the projected form's by a median of 21%, and had the other sign for 6. In the projected form, second variation came within 10% of self-consistent runs for 56 of the 58 of those that had both."}, "notes": ["With so heavy an element, second variation can be a third off a self-consistent result.", "The remaining notes are on the crystal's structure and ground state.", "r²SCAN can give a metal moments that are too large, or that the real one lacks, and can choose the wrong order.", "r²SCAN's large moments on Cr made several metals' volumes over 5% too large in our tests.", "r²SCAN puts the magnetic metals Cr, Fe and Co too low in energy beside many of their compounds, so this crystal's energy above the hull may be too high."], "structure": {"cell": {"a": 3.999, "b": 4.029, "c": 4.034}, "sites": [["Cr", "1a", 0, 0, 0], ["Cr", "1c", 0.5, 0, 0.4656], ["Mn", "1b", 0, 0.5, 0.5232], ["Au", "1d", 0.5, 0.5, 0.994], ["N", "1a", 0, 0, 0.5036]], "relaxed_in": "r²SCAN", "starting_structure": "a calculated one from the Alexandria database"}, "values": {"anisotropy_constant_MJ_per_m3": 1.05, "anisotropy_energy_meV_per_magnetic_atom": 0.14, "easy_axis": "c", "hard_axis": "a", "direction_is_clear_of_the_k_point_error": true, "orbital_moments_μB": {"spins along c": {"Cr1": -0.026, "Cr2": -0.023, "Mn": 0.006}, "spins along b": {"Cr1": -0.011, "Cr2": -0.022, "Mn": -0.004}}}, "ground_state": {"method": "r²SCAN", "program": "dft", "energy_above_hull_meV_per_atom": 12, "magnetic_order": "antiferromagnetic"}, "notes_on_the_results": {"notes": ["In the calculated order, spins are opposed in all of the Cr1–Cr2 pairs at 2.74 Å and in all of the Cr1–Mn pairs at 2.79 Å. An element's sites are numbered as they come in the structure. The real crystal's pattern can be another.", "Spin–orbit coupling is added to the collinear state by second variation. In r²SCAN the spin moments within atomic spheres are Cr1 ±2.60, Cr2 ±2.58, Mn ±3.37 μB. The magnetic atoms are taken to be those of Cr1, Cr2 and Mn.", "The easiest direction is c. Spins along b cost 0.142 meV per magnetic atom more, and along a, the hardest, 0.247. The barrier between the first two is K = 1.05 MJ/m³, to within about 0.13 from the k-points and how they are summed.", "In meV per magnetic atom, the energy along b less that along c is made of +0.126 from spin–orbit coupling in second variation with smearing, +0.001 from removing the smearing and +0.015 from the dipolar fields between the atoms (without a sample's shape). Half the change in each element's spin–orbit energy is Cr +0.026, Mn +0.055, Au +0.005, N +0.002. That splits what two elements cause together equally between them, and would add up to the first part if second order were exact.", "Orbital moments are means over a site's atoms, projected on orthogonalised (Löwdin) atomic orbitals, in second variation, and positive where parallel to the atom's spin.", "The dipolar part is summed over the spin density of the run without spin–orbit coupling. It leaves out each atom's field on itself, taking an atom to be all the points that lie nearest to it. With touching spheres as the atoms, it would be +0.017 meV per magnetic atom, in place of +0.015.", "In its projected form, r²SCAN sees the spin density only along the direction that is being tested, so a tilt of the spins away from that direction has no exchange field.", "The finest k-mesh has 12,150 points. The directions' energies are summed on it by tetrahedra, which have no smearing but converge more slowly with the k-mesh. The density, the spin and orbital moments and the elements' shares have a Gaussian smearing of 0.1 eV. The PAW data and the cutoff, of 561 eV, are the defaults of the DFT code.", "The anisotropy is for 0 K, and includes the dipolar energy. We haven't tested the orbital moments against measurements. The anisotropy belongs to the distorted crystal, and can be quite different in space group P4/mmm, with which the relaxation began.", "The remaining notes are on the crystal's structure and ground state.", "The crystal's relaxation began in space group P4/mmm with 5 atoms in the primitive cell, and didn't keep that symmetry."]}, "run_times": {"this_property": ["r²SCAN single point (10 atoms, 450 k-points, spin-polarised): 36 s on 8 vCPUs (Intel Xeon).", "NumPy and SciPy, dipolar sum over the spin density: 4 s on 8 vCPUs (Intel Xeon).", "r²SCAN single point with force-theorem magnetic anisotropy, continued from the converged state, 2 runs (10 atoms, 450 k-points, spin-polarised): 7.7 min (3,600-point k-mesh for the non-self-consistent bands) and 16 min (12,150-point k-mesh for the non-self-consistent bands) on 8 vCPUs (Intel Xeon).", "Together these used 3.3 vCPU-hours."]}}